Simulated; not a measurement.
{"formula": "LiGaO2", "space_group": "Pna2_1", "property": "surface energy and band edges", "of": {"face": "(1 0 0)", "termination": "LiGaO2, with LiGaO2 at 0.88 Å beneath it as cut"}, "method": {"name": "r²SCAN on a slab, with HSE06 for the band edges that are marked so", "program": "our DFT code", "known_error": "In our tests on ten faces, ionisation energies were on average 0.4 eV off in HSE06 and 0.8 in r²SCAN, and up to 1.1 and 1.7 too low (MgO), and seven faces' affinities 0.3 and 0.4 eV off on average, and up to 0.9 and 1.2; the surface energy is untested."}, "notes": ["The band edges are the crystal's own, and leave out the face's states in the gap.", "The cut breaks 6.3 Ga–O (1.84 Å) and 6.3 Li–O (1.98 Å) bonds per nm², for the two new faces together.", "The slab is bare and stoichiometric. A learned potential (PET-OMat) chose its cut and starting positions, from which r²SCAN relaxed it, with its middle held. A reconstruction may have been missed.", "The remaining notes are on the crystal's structure and ground state.", "The gap in r²SCAN is typically 20 to 30% too narrow, by our tests."], "caution": "The crystal's structure or ground state is in some doubt; see the notes after the results.", "values": {"surface_energy_J_per_m2": 1.5, "ionisation_energy_eV": 7.07, "electron_affinity_eV": 3.1, "ionisation_energy_hse06_eV": 7.8, "electron_affinity_hse06_eV": 2.71, "gap_at_face_eV": 2.56, "filled_surface_states_above_valence_top_eV": 1.24, "empty_surface_states_below_conduction_bottom_eV": 0.18, "tensile_surface_stress_averaged_over_directions_N_per_m": -1.1, "outer_atoms_move_out_from_slab_middle_A": {"O": -0.05, "Ga": -0.38, "Li": -0.07}}, "structure": {"cell": {"a": 5.395, "b": 6.351, "c": 5.008}, "sites": [["Li", "4a", 0.0821, 0.1244, 0], ["Ga", "4a", 0.0827, 0.6261, -0.0043], ["O", "4a", 0.0699, 0.6133, 0.6259], ["O", "4a", 0.0912, 0.1375, 0.6052]], "relaxed_in": "r²SCAN", "starting_structure": "a measured one from the Crystallography Open Database", "slab": {"atoms": 48, "thickness_A": 16.2, "surface_cell": {"a": 5.01, "b": 6.35, "gamma": 90.0}}}, "ground_state": {"method": "r²SCAN", "program": "our DFT code", "energy_above_hull_meV_per_atom": 0, "magnetic_order": "none"}, "notes_on_the_results": {"notes": ["The remaining notes are on the crystal's structure and ground state.", "Only estimates put some other structures of this formula higher, so one may still be lower. They rest partly on a stored DFT result in ABINIT's r²SCAN, shifted by a fit to the scale of our DFT code's r²SCAN, and partly on a structure that a learned potential relaxed, and DFT didn't."]}, "run_times": {"this_property": ["The learned potential PET-OMat, first guess at the structure, which DFT may not use (16 atoms): 9 s on 4 vCPUs (AMD EPYC).", "The learned potential PET-OMat, screening and relaxations of candidate slabs, 4 runs (at most 128 atoms): from 47 s (1 face) to 10 min (13 faces) on 16 vCPUs (AMD EPYC), summing to 16 min.", "Our DFT code, r²SCAN relaxation in a fixed cell, 2 runs (32 atoms, 12 k-points, cell with vacuum): 31 s (4 steps) and 31 s (5 steps) on 4 vCPUs (AMD EPYC).", "Our DFT code, r²SCAN single point, 5 runs: from 7 s (16 atoms, 4×4×4 k-mesh) to 44 s (32 atoms, 16 k-points, cell with vacuum) on 4 vCPUs, summing to 97 s.", "Our DFT code, r²SCAN single point (32 atoms, 672 k-points): 6 s on one H100 GPU.", "Our DFT code, r²SCAN relaxation in a fixed cell, 6 runs (cell with vacuum): from 13 s (32 atoms, 12 k-points, 5 steps) to 34 s (80 atoms, 8 k-points, 5 steps) on 16 vCPUs (AMD EPYC), summing to 2.1 min.", "Our DFT code, r²SCAN single point, 12 runs: from 14 s (48 atoms, 12 k-points, cell with vacuum) to 9.3 min (160 atoms, 42 k-points, cell with vacuum) on 16 vCPUs (AMD EPYC), summing to 18 min.", "Our DFT code, r²SCAN single point, 7 runs: from 10 s (16 atoms, 72 k-points) to 38 s (32 atoms, 16 k-points, cell with vacuum) on 4 vCPUs, summing to 2.7 min.", "Our DFT code, r²SCAN single point with band energies, 4 runs (cell with vacuum): from 31 s (48 atoms, 16 k-points, bands at 28 k-points) to 78 s (80 atoms, 12 k-points, bands at 22 k-points) on 16 vCPUs (AMD EPYC), summing to 3.1 min.", "Our DFT code, r²SCAN single point with band energies, 2 runs (16 atoms, bands at 1 k-point): 7 s (36 k-points) and 8 s (54 k-points) on 4 vCPUs.", "Our DFT code, HSE06 single point with band energies (16 atoms, 36 k-points, bands at 1 k-point): 15 s on 16 vCPUs (AMD EPYC).", "Our DFT code, HSE06 single point, 4 runs (cell with vacuum): from 25 s (32 atoms, 6 k-points) to 56 s (48 atoms, 6 k-points) on 16 vCPUs (AMD EPYC), summing to 2.4 min.", "Together these used 12 vCPU-hours and 6 s of an H100.", "These runs were for 8 cuts of its faces together."]}}